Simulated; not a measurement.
{"formula": "MnCo2CuN", "space_group": "P4/mmm", "property": "Bader charges", "method": {"name": "r²SCAN, with Bader's analysis of the density", "program": "our DFT code", "known_error": "In our tests on over 100 crystals, our DFT code's and VASP's mean charges of an element differed by 0.01 e in the median, and by about 0.3 e at most, in perchlorates, where our DFT code's match a calculation with all the electrons."}, "notes": ["A Bader charge is not an oxidation state: in a salt it's usually smaller, and in an alloy it also counts how the atoms share the space.", "Our own script averages the atoms' charges, and gives any maximum of the density on a bond between two like atoms of a non-metal or metalloid to those atoms.", "Electrons between the atoms, as in an electride, count as an atom's unless the density has a maximum there.", "The remaining notes are on the crystal's structure and ground state.", "r²SCAN can give a metal moments that are too large, or that the real one lacks, and can choose the wrong order.", "r²SCAN puts the magnetic metals Cr, Fe and Co too low in energy beside many of their compounds, so this crystal's energy above the hull may be too high."], "values": {"mean_charges_e": {"Mn": 0.92, "Co": 0.43, "Cu": -0.29, "N": -1.48}, "mean_basin_volumes_Å3": {"Mn": 10.2, "Co": 10.9, "Cu": 13.8, "N": 8.2}}, "structure": {"cell": {"a": 3.728, "c": 3.893}, "sites": [["Mn", "1a", 0, 0, 0], ["Co", "2e", 0, 0.5, 0.5], ["Cu", "1c", 0.5, 0.5, 0], ["N", "1b", 0, 0, 0.5]], "relaxed_in": "r²SCAN", "starting_structure": "a calculated one from the Alexandria database"}, "ground_state": {"method": "r²SCAN", "program": "our DFT code", "energy_above_hull_meV_per_atom": 136, "magnetic_order": "ferromagnetic"}, "run_times": {"this_property": ["Our DFT code, r²SCAN single point with Bader charges (5 atoms, 1,568 k-points, spin-polarised): 52 s on 4 vCPUs (Intel Xeon)."]}}